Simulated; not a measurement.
{"formula": "MgHfPt", "space_group": "Pnma", "property": "electric field gradients and quadrupole couplings", "method": {"name": "r²SCAN", "program": "dft", "known_error": "These runs use's own PAW data, which differ from the ground state's."}, "notes": ["The gradients are for atoms at rest. Vzz is the tensor's principal value of largest size. A coupling is the size of eQVzz/h, for the isotope's tabulated quadrupole moment Q (Stone, IAEA, INDC(NDS)-0833, 2021).", "Spin–orbit coupling is left out, which can move the gradients at and beside Hf and Pt. In our tests it moved some heavy elements' by next to nothing, and Bi's in Bi₂Se₃ by over half.", "We haven't compared a gradient at Pt with measurement, so the known error doesn't cover it."], "caution": "Some of these results are doubtful; see the notes after them.", "structure": {"cell": {"a": 5.951, "b": 4.636, "c": 8.181}, "sites": [["Mg", "4c", 0.0163, 0.25, 0.2149], ["Hf", "4c", 0.1842, 0.25, 0.5818], ["Pt", "4c", 0.2415, 0.25, 0.9147]], "relaxed_in": "r²SCAN", "starting_structure": "a guess, made by putting other elements into another crystal's structure, and relaxing or resizing it with learned potentials"}, "values": {"sites": {"Mg": {"Vzz_1e21_V_per_m2": -0.25, "asymmetry": 0.42, "isotope": "25Mg", "quadrupole_coupling_size_MHz": 1.2, "highest_NQR_line_MHz": 0.35}, "Hf": {"Vzz_1e21_V_per_m2": 6.59, "asymmetry": 0.13, "isotope": "177Hf", "quadrupole_coupling_size_MHz": 537, "highest_NQR_line_MHz": 115}, "Pt": {"Vzz_1e21_V_per_m2": 15.2, "asymmetry": 0.63, "Vzz_axis": "towards a neighbouring Hf"}}}, "ground_state": {"method": "r²SCAN", "program": "dft", "energy_above_hull_meV_per_atom": 0, "magnetic_order": "none"}, "notes_on_the_results": {"notes": ["By Löwdin's projections in the DFT code, Pt's d orbitals hold 8.97 electrons, and dxy + dx²−y² − (dxz + dyz)/2 − dz² is 0.00, with z along the axis of Vzz. These counts move charge from anions to cations, so they compare only between sites with like neighbours, and to about 0.03 electron. A positive imbalance makes Vzz more positive, but uneven p orbitals, which aren't counted, often outweigh it.", "The gradient at Pt is what is left of large parts that cancel.", "At Mg and Hf, a coarser mesh of k-points may change the gradient by up to a quarter, or by 0.04 × 10²¹ V/m² where it is small."]}, "run_times": {"this_property": ["r²SCAN single point with electric field gradients (12 atoms, 840 k-points): 1.9 min on 4 vCPUs (Intel Xeon).", "r²SCAN single point with electric field gradients on a coarser k-mesh as a check (12 atoms, 378 k-points): 92 s on 4 vCPUs (Intel Xeon).", "r²SCAN single point (12 atoms, 378 k-points): 67 s on 4 vCPUs (AMD EPYC).", "Together these used 18 vCPU-minutes."]}}